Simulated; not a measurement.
{"formula": "BiGaRh2S6", "space_group": "P2_1/m", "property": "elastic stiffness", "method": {"name": "r²SCAN, from the stresses under strains of about 1% with the atoms relaxed, at 0 K", "program": "dft", "known_error": "In our tests of r²SCAN on semiconductors and insulators without moments, the bulk modulus was typically 6% from the measured one (167 crystals), and the shear modulus 4%, mostly too high (57)."}, "notes": ["The constants are the independent ones, in Voigt's notation, with x along a and y in the plane of a and b.", "The first three moduli are a polycrystal's, as Hill's means of Reuss's and Voigt's bounds, and they give the sound speeds and the Debye temperature. The hydrostatic bulk modulus is a single crystal's, in the limit of zero pressure. The minimum conductivity is Cahill's estimate of what vibrations alone would carry in the same solid fully disordered, at high temperature, and isn't the crystal's.", "An elastically stable crystal can still have unstable vibrations.", "The values leave out spin–orbit coupling."], "caution": "The crystal's structure or ground state is in some doubt; see the notes after the results.", "values": {"bulk_modulus_GPa": 59.8, "shear_modulus_GPa": 33.4, "young_modulus_GPa": 84.5, "poisson_ratio": 0.26, "elastically_stable": true, "elastic_constants_GPa": {"C11": 85.4, "C12": 35.1, "C13": 26.2, "C22": 171, "C23": 42.5, "C33": 108, "C44": 39.3, "C55": 18.6, "C66": 35.7, "C15": -0.7, "C25": -3.9, "C35": -11.3, "C46": -4.2}, "density_g_per_cm3": 5.61, "hydrostatic_bulk_modulus_GPa": 56.0, "bulk_modulus_bounds_GPa": [56.0, 63.6], "shear_modulus_bounds_GPa": [30.7, 36.1], "universal_anisotropy_index": 1.0, "bulk_over_shear_modulus": 1.79, "young_moduli_along_x_y_z_GPa": [74.9, 147, 88.2], "linear_compressibilities_along_x_y_z_per_TPa": [8.67, 2.53, 6.64], "longitudinal_sound_speed_km_per_s": 4.31, "transverse_sound_speed_km_per_s": 2.44, "mean_sound_speed_km_per_s": 2.71, "debye_temperature_K": 297, "minimum_lattice_thermal_conductivity_W_per_m_K": 0.69}, "structure": {"cell": {"a": 10.569, "b": 3.668, "c": 11.506, "beta": 116.11}, "sites": [["Bi", "2e", 0.097, 0.25, 0.3704], ["Ga", "2e", 0.6622, 0.25, 0.9172], ["Rh", "2e", 0.2508, 0.25, 0.7552], ["Rh", "2e", 0.4568, 0.25, 0.3543], ["S", "2e", 0.0492, 0.25, 0.7996], ["S", "2e", 0.2504, 0.25, 0.1447], ["S", "2e", 0.457, 0.25, 0.7223], ["S", "2e", 0.6343, 0.25, 0.5693], ["S", "2e", 0.6398, 0.25, 0.1034], ["S", "2e", 0.8554, 0.25, 0.3921]], "relaxed_in": "r²SCAN", "starting_structure": "a calculated one from the Open Quantum Materials Database"}, "ground_state": {"method": "r²SCAN", "program": "dft", "energy_above_hull_meV_per_atom": 3, "magnetic_order": "none"}, "notes_on_the_results": {"notes": ["The remaining notes are on the crystal's structure and ground state.", "Spin–orbit coupling narrows the gap in r²SCAN little, if at all. In our tests on such compounds of Pb, Bi or Po, that gap was typically 20 to 30% narrower than HSE06's, which may itself be too wide."]}, "run_times": {"this_property": ["r²SCAN relaxation in a fixed cell for the elastic constants, 9 runs (20 atoms, 144 k-points): from 24 s (3 steps) to 79 s (6 steps) on 16 vCPUs (AMD EPYC), summing to 8.1 min.", "r²SCAN single point for the elastic constants (20 atoms, 144 k-points): 13 s on 16 vCPUs (AMD EPYC).", "Together these used 2.2 vCPU-hours."]}}